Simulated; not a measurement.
{"formula": "KNaPt(CN)4·3H2O", "space_group": "Cc", "property": "spin–orbit splittings at the band edges", "method": {"name": "r²SCAN with spin–orbit coupling", "program": "dft", "known_error": "In our tests on 11 semiconductors with no atom heavier than tellurium, r²SCAN's split-off energies were typically 5% under the measured ones (in Carrier and Wei, arXiv:cond-mat/0403409), while its gaps are usually too narrow, and its spin splittings have had only one test against measurement (Sakano et al., arXiv:1205.3005)."}, "notes": ["The bands, and so the gap, were made self-consistent with spin–orbit coupling, with no atom moved.", "Coordinates of k are in the reciprocal axes of the conventional cell.", "The remaining notes are on the crystal's structure and ground state.", "In our tests on compounds of Rh, Ir, Pd, Pt or Au with oxygen or a halogen, the gap in r²SCAN+rVV10 was typically 30 to 50% narrower than HSE06's, which may itself be too wide.", "With spin–orbit coupling a gap in r²SCAN+rVV10 is usually too narrow, so it needn't be nearer the real one than the gap without."], "caution": "The crystal's structure or ground state is in some doubt; see the notes after the results.", "values": {"r²SCAN_gap_without_the_coupling_eV": 1.25, "r²SCAN_gap_with_the_coupling_eV": 1.15, "valence_top_at": "near k = (0.17, 0, 0)", "conduction_bottom_at": "zone-boundary point k = (0, 1, 0)", "valence_spin_splitting_meV": 1, "valence_spin_splitting_coefficient_α_eV_Å": "under 0.05", "conduction_spin_splitting_meV": 0, "conduction_spin_splitting_coefficient_α_eV_Å": "under 0.05"}, "structure": {"cell": {"a": 12.729, "b": 13.58, "c": 6.257, "beta": 113.92}, "sites": [["K", "4a", 0.0077, 0.2441, -0.0006], ["Na", "4a", 0.2371, 0.4073, 0.4663], ["Pt", "4a", 0.2763, 0.0032, 0.4937], ["C", "4a", 0.114, 0.0399, 0.8462], ["C", "4a", 0.2293, 0.1433, 0.4548], ["C", "4a", 0.3261, 0.1359, 0.0238], ["C", "4a", 0.4388, 0.0453, 0.6524], ["O", "4a", 0.1278, 0.3319, 0.7497], ["O", "4a", 0.2782, 0.4348, 0.1378], ["O", "4a", 0.412, 0.3548, 0.7601], ["N", "4a", 0.0188, 0.0661, 0.7641], ["N", "4a", 0.0335, 0.4291, 0.2503], ["N", "4a", 0.2047, 0.2263, 0.4321], ["N", "4a", 0.3569, 0.2171, 0.0351], ["H", "4a", 0.0677, 0.3678, 0.6269], ["H", "4a", 0.1509, 0.2806, 0.6688], ["H", "4a", 0.235, 0.3915, 0.0067], ["H", "4a", 0.3591, 0.4268, 0.1667], ["H", "4a", 0.3964, 0.3082, 0.8634], ["H", "4a", 0.4608, 0.4042, 0.8647]], "relaxed_in": "r²SCAN+rVV10", "starting_structure": "a measured one from the Crystallography Open Database"}, "ground_state": {"method": "r²SCAN+rVV10", "program": "dft", "energy_above_hull_meV_per_atom": 133, "magnetic_order": "none"}, "notes_on_the_results": {"notes": ["Without the coupling, neither edge is a threefold level that lies clear of the other bands, so no split-off energy is given.", "Spins at the valence edge: the band's two branches lie 1.2 meV apart. The edge lies 0.090 Å⁻¹ from Γ, where time reversal makes them meet, and under 1 meV higher than the band there. Near Γ they have no splitting that is linear in k, or one with a coefficient under 0.05 eV Å. The fit gives about 0.038, which is too small to be resolved here.", "Spins at the conduction edge: the band's two branches lie within 1 meV of each other. Near the zone-boundary point k = (0, 1, 0) they have no splitting that is linear in k, or one with a coefficient under 0.05 eV Å. The fit gives about 0.025, which is too small to be resolved here.", "The remaining notes are on the crystal's structure and ground state.", "Its volume ends 6% smaller than in the measured structure from which it began."]}, "run_times": {"this_property": ["r²SCAN single point (40 atoms, 24 k-points): 26 s on 4 vCPUs (AMD EPYC).", "r²SCAN single point (40 atoms, 90 k-points): 22 s on 16 vCPUs (AMD EPYC).", "r²SCAN single point with band energies, 3 runs (40 atoms, 24 k-points): from 17 s (bands at 21 k-points) to 33 s (bands at 69 k-points) on 16 vCPUs (AMD EPYC), summing to 71 s.", "r²SCAN+SOC single point with band energies (40 atoms, 24 k-points, with a search for the band edges over many further k-points): 2.3 min on 16 vCPUs (AMD EPYC).", "Together these used 64 vCPU-minutes."]}}